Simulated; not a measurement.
{"formula": "Sr3(BO3)As", "space_group": "P6_3/mmc", "property": "Seebeck coefficient against doping and temperature", "of": {"carriers": "electrons"}, "method": {"name": "Boltzmann equation at a constant relaxation time, on r²SCAN's bands with spin–orbit coupling", "program": "The DFT code and BoltzTraP2 26.3.1", "known_error": "In our only tests with gaps over 1 eV in r²SCAN, on three oxides and TiCoSb, whose gaps reach 2.2 eV, it fell short of all 14 measured coefficients, typically by a third. Our checks add no k-points between the lines that a note describes, so a value can occasionally be off by several times what they show, above all where many bands cross near an edge, as in a supercell."}, "notes": ["Each mass is that of one parabolic band with as many electrons and the same conductivity or Seebeck coefficient.", "The values without an axis are for grains of all orientations side by side.", "While one sign of carrier conducts, the coefficient depends on how the relaxation time changes with energy, and not on its length. The second set of values has scattering in proportion to the density of states, which in doped crystals missed measurements by more, nearly always falling short, and sometimes had the wrong sign.", "Doping only moves the Fermi level in the static crystal's bands, which is crude at 10²¹ per cm³. Phonon drag and polarons are left out, and whether the crystal can be so doped or so heated isn't calculated.", "The remaining notes are on the crystal's structure and ground state.", "The gap in r²SCAN is typically 20 to 30% too narrow, by our tests."], "values": {"net_doping_per_cm3": [1e+18, 1e+19, 1e+20, 1e+21], "seebeck_coefficient_microvolt_per_K": {"300 K": [-337, -157, -78, -64], "600 K": [-480, -294, -174, -116], "900 K": [-626, -432, -266, -152]}, "seebeck_coefficient_with_scattering_by_density_of_states_microvolt_per_K": {"300 K": [-288, -115, 31, 26], "600 K": [-389, -198, -34, 75], "900 K": [-484, -288, -106, 39]}, "seebeck_coefficient_by_axis_microvolt_per_K": {"a": {"300 K": [-339, -159, -80, -66], "600 K": [-485, -298, -178, -118], "900 K": [-631, -437, -270, -153]}, "c": {"300 K": [-333, -152, -69, -55], "600 K": [-467, -280, -158, -107], "900 K": [-609, -415, -250, -147]}}, "conductivity_over_relaxation_time_1e18_per_ohm_m_s": {"300 K": [0.095, 0.93, 6.6, 28], "600 K": [0.07, 0.67, 4.8, 24], "900 K": [0.039, 0.38, 3.3, 20]}, "conductivity_over_relaxation_time_by_axis_1e18_per_ohm_m_s": {"a": {"300 K": [0.11, 1.0, 7.6, 34], "600 K": [0.08, 0.77, 5.6, 29], "900 K": [0.045, 0.45, 3.8, 25]}, "c": {"300 K": [0.073, 0.7, 4.5, 16], "600 K": [0.051, 0.48, 3.2, 14], "900 K": [0.026, 0.25, 2.1, 12]}}, "fermi_level_above_the_conduction_band_bottom_eV": {"300 K": [-0.03, 0.04, 0.2, 0.33], "600 K": [-0.14, -0.02, 0.13, 0.3], "900 K": [-0.32, -0.14, 0.04, 0.26]}, "conductivity_mass_in_electron_masses": {"300 K": [0.3, 0.3, 0.43, 1.0], "600 K": [0.4, 0.42, 0.58, 1.2], "900 K": [0.72, 0.74, 0.86, 1.4]}, "seebeck_mass_in_electron_masses": {"300 K": [0.29, 0.3, 0.58, 2.2], "600 K": [0.45, 0.48, 0.82, 2.2], "900 K": [0.93, 0.96, 1.2, 2.1]}, "highest_power_factor_over_relaxation_time_1e10_W_per_m_K2_s": {"300 K": 11, "600 K": 33, "900 K": 47}, "doping_at_that_power_factor_per_cm3": {"300 K": 1e+21, "600 K": 1e+21, "900 K": 1e+21}, "seebeck_coefficient_at_that_power_factor_microvolt_per_K": {"300 K": -64, "600 K": -116, "900 K": -152}, "with_a_coefficient_of_at_least_100_microvolt_per_K": {"highest_power_factor_over_relaxation_time_1e10_W_per_m_K2_s": {"300 K": 2.4}, "doping_at_that_power_factor_per_cm3": {"300 K": 2e+19}, "seebeck_coefficient_at_that_power_factor_microvolt_per_K": {"300 K": -118}}, "gap_of_these_bands_eV": 2.47}, "structure": {"cell": {"a": 5.282, "c": 12.999}, "sites": [["Sr", "2b", 0, 0, 0.25], ["Sr", "4f", "1/3", "2/3", 0.6037], ["B", "2c", "1/3", "2/3", 0.25], ["As", "2a", 0, 0, 0], ["O", "6h", 0.4841, 0.9682, 0.25]], "relaxed_in": "r²SCAN", "starting_structure": "a calculated one, made by putting other elements into a structure from the Materials Project or the Crystallography Open Database and relaxing it with the learned potential PET-OMat"}, "ground_state": {"method": "r²SCAN", "program": "dft", "energy_above_hull_meV_per_atom": 0, "magnetic_order": "none"}, "notes_on_the_results": {"notes": ["The bands have a gap of 2.47 eV, against a gap of 2.48 eV without spin–orbit coupling.", "The sums count the calculated bands' states within 1.2 eV of the band edges, with BoltzTraP2's limit on the Fermi function's argument (fd._FD_XMAX) set to 60. For the second set, our script finds the mean squared velocity at each energy in bins of 0.005 meV, on up to eight randomly shifted k-meshes.", "BoltzTraP2 interpolated the bands from 448 k-points that symmetry leaves distinct, and misses further points near the edges by about 1 meV. The crystal's lattice planes lie up to 13.0 Å apart, so each k-point near a band edge was put on a line of 12 across the zone, at right angles to those planes. As a check, the sums were repeated with lines of half as many, and with a Fourier series that is smoother from one line to the next, each time with other random shifts. That changes the given tables of Seebeck coefficients and conductivities by 3% or less, with a coefficient's size taken as at least 86 μV/K and at most 500.", "The highest power factor is sought among the dopings of 10¹⁷ to 10²¹ per cm³ that give the coefficient the carriers' own sign, and leave the Fermi level within 0.5 eV of the gap. At 300, 600 and 900 K it is still rising at one of those limits. At 300 K its coefficient is under 100 μV/K in size, so the carriers' own conduction of heat would leave a poor thermoelectric."]}, "run_times": {"this_property": ["r²SCAN+SOC single point with band energies, 3 runs (16 atoms, 50 k-points): from 13 s (bands at 16 k-points) to 40 s (bands at 72 k-points) on 16 vCPUs (AMD EPYC), summing to 90 s.", "r²SCAN+SOC single point with band energies, 2 runs (16 atoms, 50 k-points): 2.6 min (bands at 149 k-points) and 3.1 min (bands at 148 k-points) on 16 vCPUs (Intel Xeon).", "BoltzTraP2, band interpolation and Boltzmann transport, 3 runs (16 atoms, 12 bands): from 20 s to 25 s (both of those: 448 irreducible k-points) on 4 vCPUs (AMD EPYC), summing to 67 s.", "Together these used 2.0 vCPU-hours."]}}